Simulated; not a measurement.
{"formula": "YNi(SO4)(OH)3", "space_group": "Pnma", "property": "relaxed structure and formation energy", "method": {"name": "r²SCAN+U (U = 2.4 eV on Ni)", "program": "dft", "known_error": "On oxides and halides with a U in our tests, it missed measured formation enthalpies by 0.03 eV per atom and volumes by 1% on average. Its competing phases and elements may have used any of our builds. Put on one zero, their energies agreed within 0.13 meV per atom in nine of ten, but about one magnetic run in fifty ended in another state."}, "notes": ["The hull is built from a list of measured and predicted phases of these elements, in the same method. Most of those were relaxed by a learned potential and then loosely by DFT, which in a few left the potential's cell as it was.", "The energies of the metals with a U, and of O₂, F₂ and Cl₂, each have a shift that is fitted to measured formation enthalpies.", "The formation energy leaves out zero-point energy, which matters with so much hydrogen.", "A label such as H1 counts that element's sites, in the structure's order.", "Our list of phases has no other structure of this formula, so none was compared.", "In our tests on oxides of divalent Mn or Ni, the gap in r²SCAN with a U was mostly too narrow, by up to 1.8 eV.", "r²SCAN+U can choose the wrong magnetic order, or give one to a crystal that really has none."], "values": {"formation_energy_eV_per_atom": -1.932, "energy_above_hull_meV_per_atom": 0, "band_gap_eV": 4.42, "gap_is_direct": false, "least_direct_gap_eV": 4.43, "density_g_per_cm3": 3.76, "volume_Å3_per_atom": 10.0, "magnetic_order": "antiferromagnetic", "kind_of_order_is_decided_in_this_method": true, "net_moment_μB_per_formula_unit": 0.0, "dimensions_of_bonding": 3, "is_polar": false, "nearest_neighbours_Å": {"H–O": 0.97, "S–O": 1.47, "Ni–O": 2.02, "Y–O": 2.28}, "neighbours": {"Y": "9 O at 2.28 to 2.72 Å", "Ni": "6 O (2 at 2.02, 2 at 2.06 and 2 at 2.08 Å) [NiO₆ octahedron, angles 81 to 99°]", "H1 and H2": "1 O at 0.97 Å, facing 1 O at 1.77 to 1.93 Å (O–H···O 163 to 170°)", "S": "4 O (1 at 1.47, 2 at 1.48 and 1 at 1.49 Å)", "O1": "1 S at 1.49 Å and 2 Y at 2.47 and 2.61 Å", "O2": "1 H at 0.97 Å, 2 Ni at 2.02 Å (Ni–O–Ni 128°) and 1 Y at 2.28 Å", "O3": "1 S at 1.47 Å", "O4": "1 H at 0.97 Å, 1 Ni at 2.06 Å and 2 Y at 2.30 and 2.40 Å", "O5": "1 S at 1.48 Å, 1 Ni at 2.08 Å (S–O–Ni 131°) and 1 Y at 2.72 Å"}, "shortest_distances_of_other_pairs_Å": {"Y–Ni": 3.2, "Ni–Ni": 3.62, "Y–Y": 3.65}, "lowest_mixture_of_other_formulas": [{"formula": "Y(SO4)(OH)", "space_group": "P2_1/c", "share_of_atoms": 0.615, "formation_energy_eV_per_atom": -2.383, "structure_is_from": "the Materials Project"}, {"formula": "Ni(OH)2", "space_group": "P-3m1", "share_of_atoms": 0.385, "formation_energy_eV_per_atom": -1.164, "structure_is_from": "the Materials Project"}], "energy_above_that_mixture_meV_per_atom": -17}, "measured": ["Measured at 293 K: a = 6.970 Å, b = 7.261 Å and c = 10.292 Å (Solid State Sciences 2, 109, 1998; COD 1519055). The relaxed volume is 0.1% smaller. In the measured cell, the relaxed fractional coordinates put every atom but H within 0.03 Å of its measured place, and every H within 0.19 Å. A measured place of H is often rough, above all where it was found with X-rays, which hardly see H and put it too near the atom that it is bonded to.", "Measured: volume 10.02 Å³/atom (293 K, diffraction)."], "structure": {"cell": {"a": 6.965, "b": 7.249, "c": 10.301}, "sites": [["Y", "4c", 0.2395, 0.25, 0.1977], ["Ni", "4a", 0, 0, 0], ["H", "4c", 0.23, 0.25, 0.9264], ["H", "8d", 0.0235, 0.0485, 0.7622], ["S", "4c", 0.1205, 0.25, 0.5542], ["O", "4c", 0.0517, 0.25, 0.4171], ["O", "4c", 0.1268, 0.25, 0.9901], ["O", "4c", 0.4602, 0.25, 0.853], ["O", "8d", 0.0467, 0.5665, 0.8081], ["O", "8d", 0.2372, 0.082, 0.576]], "relaxed_in": "r²SCAN+U (U = 2.4 eV on Ni)", "before_relaxation": {"source": "a measured one from the Crystallography Open Database", "space_group": "Pnma", "cell": {"a": 6.97, "b": 7.261, "c": 10.292}, "sites": [["Y", "4c", 0.2388, 0.25, 0.1991], ["Ni", "4a", 0, 0, 0], ["H", "4c", 0.213, 0.25, 0.94], ["H", "8d", 0.036, 0.027, 0.766], ["S", "4c", 0.1209, 0.25, 0.5532], ["O", "4c", 0.0523, 0.25, 0.4168], ["O", "4c", 0.1241, 0.25, 0.9913], ["O", "4c", 0.4598, 0.25, 0.8549], ["O", "8d", 0.0465, 0.5673, 0.8084], ["O", "8d", 0.2369, 0.0828, 0.5749]]}}, "notes_on_the_results": {"notes": ["DFT reaches this structure both by itself and after a learned potential has taken the relaxation's first steps. No distortion of lower symmetry was looked for, except any that an order of spins or orbitals brings, so the crystal may be unstable against one.", "Through its 9 O, Y shares faces with 2 Y and 2 Ni, and corners with 2 Ni and 4 S. Through its 6 O, Ni shares faces with 2 Y, and corners with 2 Y, 2 Ni (Ni–O–Ni 128°) and 2 S. Through its 4 O, S shares corners with 4 Y and 2 Ni.", "The formation energy is relative to hcp Y (ferromagnetic in r²SCAN, unlike the real metal; the moments lower that metal by about 40 meV per Y atom), Ni's fitted energy, H₂ molecules, orthorhombic S₈ and O₂'s fitted energy.", "The relaxed crystal is itself among the listed phases, one from the Materials Project, and the Materials Project or the COD lists a sample in its space group.", "Occupations of the d shells' natural orbitals, out of 1 for each spin, with U = 2.4 eV on Ni: Ni, majority 1.00 × 4, 0.99 and minority 1.00 × 2, 0.99, 0.16, 0.11.", "The band gap is indirect, from Γ to the zone-boundary point k = (0.5, 0.5, 0). The least direct gap lies at Γ. Here k is in the reciprocal axes of the conventional cell."]}, "run_times": {"relaxation_and_ground_state": ["The learned potential PET-OMat, first guess at the structure, which DFT may not use (52 atoms): 11 s on 4 vCPUs (Intel Xeon).", "r²SCAN+U single point, 20 runs (spin-polarised): from 12 s (52 atoms, 24 k-points, light settings) to 48 s (52 atoms, 90 k-points) on 16 vCPUs (AMD EPYC), summing to 9.3 min.", "r²SCAN+U single point (52 atoms, 24 k-points, light settings): 25 s on 4 vCPUs (AMD EPYC).", "r²SCAN+U relaxation, 2 runs (52 atoms, spin-polarised): 28 s (24 k-points, 7 steps) and 50 s (18 k-points, 8 steps) on 16 vCPUs (AMD EPYC).", "r²SCAN+U single point with band energies, 2 runs (52 atoms, 90 k-points, spin-polarised): 45 s (bands at 20 k-points) and 76 s (bands at 55 k-points) on 16 vCPUs (AMD EPYC).", "Together these used 3.4 vCPU-hours."]}}